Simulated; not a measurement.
{"formula": "Cr3Si", "space_group": "Pm-3n", "property": "the elastic constants, and the bulk, shear and Young's moduli", "method": {"name": "small strains, starting from the crystal as relaxed in BEEF-vdW", "program": "VASP 6.6.1", "run_in": "BEEF-vdW", "as_run": ["VASP strained the relaxed crystal, in BEEF-vdW."], "in_general": "The cell is strained slightly along each independent direction, its atoms are relaxed, and the elastic constants are read from the stresses, in the ground state's own method and magnetic order. The moduli are Hill's means for a dense polycrystal at 0 K. They say how a perfect crystal gives at first, and nothing of when it yields or breaks. Our DFT code, VASP or ABINIT gives the forces and stresses, and our own scripts fit the constants to them. Outside our DFT code they also relax the atoms, and they correct VASP's stress for its cutoff."}, "notes": ["VASP strained the relaxed crystal, in BEEF-vdW."], "values": {"bulk_modulus_in_GPa": 246, "shear_modulus_in_GPa": 155, "Young's_modulus_in_GPa": 385}, "structure": {"cell": {"a": 4.516}, "sites": [["Cr", "6c", 0.25, 0, 0.5], ["Si", "2a", 0, 0, 0]], "relaxed_in": "BEEF-vdW", "starting_structure": "a measured one from the Crystallography Open Database"}, "notes_on_the_results": {"notes": ["Elastic constants in GPa (atoms relaxed under strains of about 2%): C₁₁ = 484, C₁₂ = 127, C₄₄ = 142.", "A polycrystal, by Hill's mean: bulk modulus 246 GPa, shear modulus 155 GPa, Young's modulus 385 GPa, Poisson's ratio 0.24."]}, "run_times": {"this_calculation": ["The learned potential PET-OMat, finite-difference Hessian to precondition DFT's relaxation, 2 runs (8 atoms): 9 to 10 s each on 4 vCPUs (AMD EPYC).", "VASP, BEEF-vdW relaxation in a fixed cell for the elastic constants, 2 runs (8 atoms, 15×15×15 k-mesh, 3 steps): 15 to 17 min each on 16 vCPUs (AMD EPYC).", "Together these used 8.5 vCPU-hours."]}}